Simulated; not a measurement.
{"formula": "Pt3ZnSi5", "space_group": "C2/c", "property": "electric field gradients and quadrupole couplings", "method": {"name": "r²SCAN", "program": "our DFT code", "known_error": "In our tests on 74 crystals, 83 quadrupole couplings of various elements lay typically 10% from the measured ones, and within 25% four times in five, though small ones can be far off."}, "notes": ["The gradients are for atoms at rest. Vzz is the tensor's principal value of largest size. A coupling is the size of eQVzz/h, for the isotope's tabulated quadrupole moment Q (Stone, IAEA, INDC(NDS)-0833, 2021). A site's number counts its element's sites in the structure's order. The gradients are calculated with harder PAW data than usual, which can change the gradients at elements other than Pt by about a tenth.", "Spin–orbit coupling is left out, which can move the gradients at and beside Pt. In our tests it moved some heavy elements' by next to nothing, and Bi's in Bi₂Se₃ by over half."], "caution": "Some of these results are doubtful; see the notes after them.", "structure": {"cell": {"a": 12.996, "b": 5.771, "c": 8.075, "beta": 108.58}, "sites": [["Pt", "4a", 0, 0, 0], ["Pt", "8f", 0.1737, 0.4852, 0.3376], ["Zn", "4e", 0, 0.7296, 0.25], ["Si", "4e", 0, 0.2495, 0.25], ["Si", "8f", 0.1623, 0.2525, 0.5876], ["Si", "8f", 0.1651, 0.2459, 0.0775]], "relaxed_in": "r²SCAN", "starting_structure": "a calculated one from the Alexandria database"}, "values": {"sites": {"Zn": {"Vzz_1e21_V_per_m2": 0.71, "asymmetry": 0.48, "isotope": "67Zn", "quadrupole_coupling_size_MHz": 2.11, "highest_NQR_line_MHz": 0.606}, "Si1": {"Vzz_1e21_V_per_m2": -1.88, "asymmetry": 0.29}, "Si2": {"Vzz_1e21_V_per_m2": -1.28, "asymmetry": 0.5}, "Si3": {"Vzz_1e21_V_per_m2": -0.91, "asymmetry": 0.45}}}, "ground_state": {"method": "r²SCAN", "program": "our DFT code", "energy_above_hull_meV_per_atom": 0, "magnetic_order": "none"}, "notes_on_the_results": {"notes": ["At Pt2, a coarser mesh of k-points changes the gradient by 22%.", "By Löwdin's projections, Pt1's d orbitals hold 8.97 electrons, and dxy + dx²−y² − (dxz + dyz)/2 − dz² is −0.17, with z along the axis of Vzz; Pt2's d orbitals hold 8.92 electrons, and dxy + dx²−y² − (dxz + dyz)/2 − dz² is +0.03, with z along the axis of Vzz. These counts move charge from anions to cations, so they compare only between sites with like neighbours, and to about 0.03 electron. A positive imbalance makes Vzz more positive, but uneven p orbitals, which aren't counted, often outweigh it.", "The gradient at Pt1 and Pt2 is what is left of large parts that cancel. In our repeats of gradients over 0.3 × 10²¹ V/m² that passed our other checks, our DFT code's and VASP's sizes differed by over a quarter at 3 of 36 sites of Pd and 12 of 55 of Pt.", "At Zn, Si1, Si2 and Si3, a coarser mesh of k-points may change the gradient by up to a quarter, or by 0.04 × 10²¹ V/m² where it is small."]}, "run_times": {"this_property": ["Our DFT code, r²SCAN single point with electric field gradients, 2 runs (18 atoms, 800 eV cutoff): 38 s (288 k-points) and 61 s (672 k-points) on 16 vCPUs (AMD EPYC).", "Our DFT code, r²SCAN single point (18 atoms, 288 k-points): 20 s on 16 vCPUs (AMD EPYC).", "Together these used 32 vCPU-minutes."]}}